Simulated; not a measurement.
{"formula": "K2ZrF6", "space_group": "C2/c", "property": "infrared spectrum", "method": {"name": "r²SCAN, from the harmonic vibrations at Γ and the Born charges", "program": "dft", "known_error": "In our tests of r²SCAN on 200 measured infrared and Raman lines of 41 crystals, half of the frequencies were within 1.6% and nine in ten within 7%, soft ones worst, but no intensity was compared with a measurement."}, "notes": ["By symmetry, the optical modes are 13Ag + 14Bg, seen in Raman spectra alone; and 12Au + 12Bu, seen in infrared spectra alone.", "Only a few kinds of bond are examined in naming a mode's motion, so it may also stretch others.", "The lines are at their harmonic, transverse frequencies. Stability away from Γ wasn't calculated. Intensities are areas, averaged over directions and for a mole of the formula as it's written. A relative one has the largest as 100, and is null where symmetry forbids the line. Brackets give the direction of the field that is absorbed. Only the main shares of the kinetic energy are given.", "The remaining notes are on the crystal's structure and ground state.", "The gap of a halide in r²SCAN is typically 25 to 35% too narrow, by our tests."], "values": {"infrared_active_lines": 24, "strongest_line_cm-1": 447, "its_intensity_km_per_mol": 588, "total_intensity_km_per_mol": 2294, "highest_polar_longitudinal_frequency_cm-1": 565, "lines": [{"frequency_cm-1": 60, "symmetry": "Ag", "relative_intensity": null, "raman_active": true, "kinetic_energy": "F 72%, K 17%"}, {"frequency_cm-1": 74, "symmetry": "Bu (⊥ b)", "relative_intensity": 11, "raman_active": false, "kinetic_energy": "F 63%, K 35%"}, {"frequency_cm-1": 80, "symmetry": "Bg", "relative_intensity": null, "raman_active": true, "kinetic_energy": "K 73%, F 25%"}, {"frequency_cm-1": 88, "symmetry": "Au (∥ b)", "relative_intensity": 0, "raman_active": false, "kinetic_energy": "F 93%"}, {"frequency_cm-1": 97, "symmetry": "Bg", "relative_intensity": null, "raman_active": true, "kinetic_energy": "F 80%, K 18%"}, {"frequency_cm-1": 103, "symmetry": "Bu (⊥ b)", "relative_intensity": 0, "raman_active": false, "kinetic_energy": "K 80%"}, {"frequency_cm-1": 109, "symmetry": "Au (∥ b)", "relative_intensity": 1, "raman_active": false, "kinetic_energy": "K 93%"}, {"frequency_cm-1": 125, "symmetry": "Ag", "relative_intensity": null, "raman_active": true, "kinetic_energy": "K 65%, Zr 19%, F 16%"}, {"frequency_cm-1": 128, "symmetry": "Bu (⊥ b)", "relative_intensity": 2, "raman_active": false, "kinetic_energy": "K 71%, F 16%"}, {"frequency_cm-1": 129, "symmetry": "Bg", "relative_intensity": null, "raman_active": true, "kinetic_energy": "F 38%, K 37%, Zr 25%"}, {"frequency_cm-1": 142, "symmetry": "Au (∥ b)", "relative_intensity": 17, "raman_active": false, "kinetic_energy": "K 72%, F 17%"}, {"frequency_cm-1": 143, "symmetry": "Bg", "relative_intensity": null, "raman_active": true, "kinetic_energy": "K 85%"}, {"frequency_cm-1": 147, "symmetry": "Ag", "relative_intensity": null, "raman_active": true, "kinetic_energy": "K 47%, F 46%"}, {"frequency_cm-1": 148, "symmetry": "Bg", "relative_intensity": null, "raman_active": true, "kinetic_energy": "F 71%, K 23%"}, {"frequency_cm-1": 155, "symmetry": "Ag", "relative_intensity": null, "raman_active": true, "kinetic_energy": "K 97%"}, {"frequency_cm-1": 159, "symmetry": "Bg", "relative_intensity": null, "raman_active": true, "kinetic_energy": "K 60%, F 24%, Zr 16%"}, {"frequency_cm-1": 166, "symmetry": "Ag", "relative_intensity": null, "raman_active": true, "kinetic_energy": "K 67%, F 24%"}, {"frequency_cm-1": 168, "symmetry": "Bu (⊥ b)", "relative_intensity": 21, "raman_active": false, "kinetic_energy": "K 49%, F 44%"}, {"frequency_cm-1": 171, "symmetry": "Au (∥ b)", "relative_intensity": 4, "raman_active": false, "kinetic_energy": "K 69%, F 31%"}, {"frequency_cm-1": 187, "symmetry": "Bu (⊥ b)", "relative_intensity": 45, "raman_active": false, "kinetic_energy": "F 79%, Zr 16%"}, {"frequency_cm-1": 194, "symmetry": "Bg", "relative_intensity": null, "raman_active": true, "kinetic_energy": "F 72%, Zr 26%"}, {"frequency_cm-1": 196, "symmetry": "Au (∥ b)", "relative_intensity": 0, "raman_active": false, "kinetic_energy": "F 76%, K 24%"}, {"frequency_cm-1": 198, "symmetry": "Bu (⊥ b)", "relative_intensity": 18, "raman_active": false, "kinetic_energy": "F 93%"}, {"frequency_cm-1": 206, "symmetry": "Ag", "relative_intensity": null, "raman_active": true, "kinetic_energy": "F 95%"}, {"frequency_cm-1": 232, "symmetry": "Au (∥ b)", "relative_intensity": 4, "raman_active": false, "kinetic_energy": "F 91%"}, {"frequency_cm-1": 236, "symmetry": "Ag", "relative_intensity": null, "raman_active": true, "kinetic_energy": "F 74%, Zr 25%"}, {"frequency_cm-1": 252, "symmetry": "Bg", "relative_intensity": null, "raman_active": true, "kinetic_energy": "F 83%, Zr 17%"}, {"frequency_cm-1": 259, "symmetry": "Ag", "relative_intensity": null, "raman_active": true, "kinetic_energy": "F 97%"}, {"frequency_cm-1": 285, "symmetry": "Bu (⊥ b)", "relative_intensity": 18, "raman_active": false, "kinetic_energy": "F 85%"}, {"frequency_cm-1": 297, "symmetry": "Bu (⊥ b)", "relative_intensity": 13, "raman_active": false, "kinetic_energy": "F 95%"}, {"frequency_cm-1": 310, "symmetry": "Bg", "relative_intensity": null, "raman_active": true, "kinetic_energy": "F 93%"}, {"frequency_cm-1": 310, "symmetry": "Bu (⊥ b)", "relative_intensity": 7, "raman_active": false, "kinetic_energy": "F 79%, Zr 20%"}, {"frequency_cm-1": 315, "symmetry": "Au (∥ b)", "relative_intensity": 0, "raman_active": false, "kinetic_energy": "F 99%"}, {"frequency_cm-1": 321, "symmetry": "Bg", "relative_intensity": null, "raman_active": true, "kinetic_energy": "F 53%, Zr 47%"}, {"frequency_cm-1": 330, "symmetry": "Au (∥ b)", "relative_intensity": 2, "raman_active": false, "kinetic_energy": "F 93%"}, {"frequency_cm-1": 341, "symmetry": "Ag", "relative_intensity": null, "raman_active": true, "kinetic_energy": "F 93%"}, {"frequency_cm-1": 360, "symmetry": "Bg", "relative_intensity": null, "raman_active": true, "kinetic_energy": "F 97%", "motion": "stretches Zr–F"}, {"frequency_cm-1": 361, "symmetry": "Au (∥ b)", "relative_intensity": 5, "raman_active": false, "kinetic_energy": "F 88%"}, {"frequency_cm-1": 364, "symmetry": "Bu (⊥ b)", "relative_intensity": 31, "raman_active": false, "kinetic_energy": "F 95%", "motion": "stretches Zr–F"}, {"frequency_cm-1": 367, "symmetry": "Ag", "relative_intensity": null, "raman_active": true, "kinetic_energy": "F 97%", "motion": "stretches Zr–F"}, {"frequency_cm-1": 375, "symmetry": "Bu (⊥ b)", "relative_intensity": 10, "raman_active": false, "kinetic_energy": "F 99%", "motion": "stretches Zr–F"}, {"frequency_cm-1": 383, "symmetry": "Bg", "relative_intensity": null, "raman_active": true, "kinetic_energy": "F 94%", "motion": "stretches Zr–F"}, {"frequency_cm-1": 396, "symmetry": "Au (∥ b)", "relative_intensity": 38, "raman_active": false, "kinetic_energy": "F 84%", "motion": "stretches Zr–F"}, {"frequency_cm-1": 427, "symmetry": "Ag", "relative_intensity": null, "raman_active": true, "kinetic_energy": "F 94%", "motion": "stretches Zr–F"}, {"frequency_cm-1": 431, "symmetry": "Bg", "relative_intensity": null, "raman_active": true, "kinetic_energy": "F 85%", "motion": "stretches Zr–F"}, {"frequency_cm-1": 436, "symmetry": "Au (∥ b)", "relative_intensity": 41, "raman_active": false, "kinetic_energy": "F 80%, Zr 20%", "motion": "stretches Zr–F"}, {"frequency_cm-1": 438, "symmetry": "Ag", "relative_intensity": null, "raman_active": true, "kinetic_energy": "F 89%", "motion": "stretches Zr–F"}, {"frequency_cm-1": 447, "symmetry": "Bu (⊥ b)", "relative_intensity": 100, "raman_active": false, "kinetic_energy": "F 66%, Zr 34%", "motion": "stretches Zr–F"}, {"frequency_cm-1": 449, "symmetry": "Bg", "relative_intensity": null, "raman_active": true, "kinetic_energy": "F 73%, Zr 27%", "motion": "stretches Zr–F"}, {"frequency_cm-1": 518, "symmetry": "Ag", "relative_intensity": null, "raman_active": true, "kinetic_energy": "F 100%", "motion": "stretches Zr–F"}, {"frequency_cm-1": 538, "symmetry": "Au (∥ b)", "relative_intensity": 0, "raman_active": false, "kinetic_energy": "F 100%", "motion": "stretches Zr–F"}]}, "structure": {"cell": {"a": 6.554, "b": 11.377, "c": 6.937, "beta": 90.96}, "sites": [["K", "8f", 0.0235, 0.157, 0.0031], ["Zr", "4e", 0, 0.4529, 0.25], ["F", "8f", 0.039, 0.4004, 0.9546], ["F", "8f", 0.1909, 0.307, 0.2796], ["F", "8f", 0.209, 0.015, 0.2851]], "relaxed_in": "r²SCAN", "starting_structure": "a measured one from the Crystallography Open Database"}, "ground_state": {"method": "r²SCAN", "program": "dft", "energy_above_hull_meV_per_atom": 0, "magnetic_order": "none"}, "notes_on_the_results": {"notes": ["The Born charges, as means over directions and each element's atoms, are 1.22 for K, 4.45 for Zr and −1.15 for F. A line's dipole needn't follow from the mean Born charges, since their principal values run from −1.89 to −0.64 for F."]}, "run_times": {"this_property": ["r²SCAN DFPT Γ-point phonons, permittivity and Born charges with their ground state (18 atoms, 36 k-points, further k-points of its own for the field's response): 32 s on 16 vCPUs (AMD EPYC)."]}}